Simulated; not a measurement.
{"formula": "K4Na3AgCl8", "space_group": "R-3m", "property": "band gap", "method": {"name": "HSE06, without phonons or spin–orbit coupling, but for the values that name the coupling", "program": "dft"}, "notes": ["Whether the gap is direct is left open, since the calculated cell is nearly 4 copies of a smaller one, whose bands it folds together."], "structure": {"cell": {"a": 8.284, "c": 20.545}, "sites": [["K", "3a", 0, 0, 0], ["K", "9e", 0.5, 0, 0], ["Na", "9d", 0.5, 0, 0.5], ["Ag", "3b", 0, 0, 0.5], ["Cl", "6c", 0, 0, 0.2405], ["Cl", "18h", 0.1662, 0.8338, 0.5733]], "relaxed_in": "r²SCAN+rVV10", "starting_structure": "a calculated one from the Alexandria database"}, "values": {"band_gap_eV": 5.0, "gap_type": null, "least_direct_gap_eV": null, "band_gap_with_spin_orbit_eV": 4.96}, "ground_state": {"method": "r²SCAN+rVV10", "program": "dft", "energy_above_hull_meV_per_atom": 23, "band_gap_eV": 3.96, "magnetic_order": "none"}, "notes_on_the_results": {"notes": ["The gap with spin–orbit coupling is HSE06's, less the 0.04 eV that the coupling takes from the gap in r²SCAN on this structure.", "The remaining notes are on the crystal's structure and ground state.", "The crystal's relaxation began in space group C2/m with 16 atoms in the primitive cell, and ended within 0.03 Å of the higher symmetry of space group R-3m."], "on_the_method": {"known_error": "In our tests on ten ionic halides to which it gave 4 to 6 eV, HSE06 was 1.1 to 2.6 eV narrower than the measured band gap."}}, "run_times": {"this_property": ["HSE06 single point with band energies (16 atoms, 16 k-points, bands at 3 k-points): 14 s on 16 vCPUs (AMD EPYC).", "r²SCAN single point (16 atoms, 3×3×3 k-mesh): 17 s on 4 vCPUs (Intel Xeon).", "r²SCAN single point (16 atoms, 120 k-points): 5 s on 16 vCPUs (AMD EPYC).", "r²SCAN single point with band energies (16 atoms, 3×3×3 k-mesh, bands at 73 k-points): 28 s on 16 vCPUs (Intel Xeon).", "r²SCAN single point with band energies (16 atoms, 3×3×3 k-mesh, bands at 21 k-points): 29 s on 4 vCPUs (Intel Xeon).", "r²SCAN+SOC single point with band energies (16 atoms, 3×3×3 k-mesh, with a search for the band edges over many further k-points): 21 s on 16 vCPUs (Intel Xeon).", "Together these used 21 vCPU-minutes.", "Of these, the runs added for a study of the band edges with spin–orbit coupling (methods run: r²SCAN, r²SCAN+SOC) used 17 vCPU-minutes.", "A calculation may also rest on runs that weren't added for it."]}}